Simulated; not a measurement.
{"formula": "Li4PuO4", "space_group": "C2/m", "property": "refractive index and optical absorption", "method": {"name": "r²SCAN by independent particles, moved to HSE06's gap, without excitons, local fields, phonons or spin–orbit coupling", "program": "dft", "known_error": "We have no test on magnets, and in our tests on 54 other crystals with direct gaps over 1.2 eV, it missed the refractive index measured below the gap by 3% on average."}, "notes": ["Spin–orbit coupling, which is left out, splits a partly filled f shell, and may change the gap and this spectrum markedly.", "The onsets share the error of HSE06's gap. We have no test on such magnets, and in our tests on four magnetic dioxides of actinides HSE06 missed the measured gap by 0.3 eV on average.", "The remaining notes are on the crystal's structure and ground state.", "A partly filled 5f shell has several states in r²SCAN, and a calculation can end in one that is up to 0.1 eV per atom above the lowest, with another gap and another ranking of the magnetic orders.", "r²SCAN puts the filled 5f levels of plutonium too high and the empty ones too low, so the real gap may be much wider than r²SCAN's, as it was by 1.5 to 2 eV in our tests of three dioxides.", "With spin–orbit coupling a gap in r²SCAN is usually too narrow, so it needn't be nearer the real one than the gap without.", "r²SCAN can choose the wrong magnetic order, or give one to a crystal that really has none."], "caution": "Some of these results are doubtful; see the notes after them.", "values": {"refractive_index_at_long_wavelengths": 1.81, "electronic_permittivity": 3.26, "refractive_index_at_589_nm": 1.84, "refractive_index_at_589_nm_by_polarisation": {"at 25° from a": 1.75, "at 60° from c": 1.87, "nearly perpendicular to the ac plane": 1.89}, "birefringence_at_long_wavelengths": 0.122, "birefringence_at_589_nm": 0.138, "abbe_number": 34, "onset_of_direct_absorption_at_1_per_μm_eV": 3.93, "onset_above_band_gap_eV": 0.4, "onset_of_direct_absorption_at_10_per_μm_eV": 5.45, "direct_absorption_at_589_nm_per_μm": 0, "efficiency_of_an_ideal_solar_cell_0.5_μm_thick_by_direct_absorption_percent": 0.3}, "structure": {"cell": {"a": 10.291, "b": 3.273, "c": 7.566, "beta": 124.19}, "sites": [["Li", "4i", 0.1992, 0, 0.8117], ["Li", "4i", 0.3548, 0, 0.6075], ["Pu", "2a", 0, 0, 0], ["O", "4i", 0.2193, 0, 0.3063], ["O", "4i", 0.4157, 0, 0.1189]], "relaxed_in": "r²SCAN", "starting_structure": "a calculated one from the Alexandria database"}, "ground_state": {"method": "r²SCAN", "program": "dft", "energy_above_hull_meV_per_atom": 98, "magnetic_order": "antiferromagnetic"}, "notes_on_the_results": {"notes": ["Every transition is moved up by 2.18 eV, which makes the least direct gap 3.66 eV, as in HSE06. The band gap in HSE06 is 3.53 eV, and without phonons nothing is absorbed between the two.", "The transition across r²SCAN's least direct gap is forbidden or nearly so: its Kane energy 2|p|²/m is under 0.01 eV. No transition at that point up to 3.0 eV higher has a mean Kane energy of 1 eV.", "Some polarisation reaches 1 per μm at 3.72 eV, and at 3.96 eV all of them do, a spread of 0.24 eV. The first polarisation lies at 57° from c and the last at 20° from a, 85° apart. In between, the strongest absorption falls back to 0.48 per μm, at 3.90 eV.", "Up to 11 eV, the mean ε₂, smoothed by 0.1 eV, has 5 peaks, of which the lowest in energy and the most prominent are 0.35 at 4.0 eV, 1.9 at 5.6 eV, 1.5 at 6.5 eV and 5.0 at 7.9 eV.", "The shift exceeds the gap that it corrects, so the strength of the absorption near the edge is uncertain. Where that absorption is strong, the index is uncertain too, even at long wavelengths. In a magnet one shift for all transitions is crude, and those within an ion's own shell, which colour many such crystals, are missing. With Pu, spin–orbit coupling could lower the edge by anything from almost nothing to about 1.2 eV, and no value from this spectrum is corrected for that. If p, d or f levels of Pu form a band edge, spin–orbit coupling mixes them, which can brighten a weak or forbidden transition, though not one that parity forbids, and can shrink the spread between polarisations. r²SCAN misplaces the f levels of Pu, so the transitions from or to them are unreliable.", "The remaining notes are on the crystal's structure and ground state.", "The ground state's moments on plutonium are the spins alone, without the orbital moments that spin–orbit coupling brings. The real moments on plutonium, and their order, may be quite different, or they may vanish."]}, "run_times": {"this_property": ["HSE06 single point with band energies, 2 runs (18 atoms, 36 k-points, bands at 6 k-points, spin-polarised): 4.0 to 5.9 min each on 16 vCPUs (Intel Xeon).", "PBEsol+U single point, 2 runs (18 atoms, 18 k-points, spin-polarised): 12 to 13 s each on 4 vCPUs (Intel Xeon).", "PBEsol+U search for the lowest filling of the orbitals (18 atoms, 18 k-points, spin-polarised, light settings): 46 s on 4 vCPUs (Intel Xeon).", "r²SCAN single point with independent-particle optics, 2 runs (18 atoms, 210 k-points, spin-polarised): 67 s (1 k-point for the optics, 47 empty bands) and 21 min (73 empty bands, k·p interpolation between the k-points) on 16 vCPUs (Intel Xeon).", "Together these used 8.5 vCPU-hours."]}}